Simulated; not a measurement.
{"formula": "Rb4PdAs2S8", "space_group": "P-1", "property": "electric field gradients and quadrupole couplings", "method": {"name": "r²SCAN+rVV10", "program": "dft", "known_error": "In our tests on 74 crystals, 83 quadrupole couplings of various elements lay typically 10% from the measured ones, and within 25% four times in five, though small ones can be far off."}, "notes": ["The gradients are for atoms at rest. Vzz is the tensor's principal value of largest size. A coupling is the size of eQVzz/h, for the isotope's tabulated quadrupole moment Q (Stone, IAEA, INDC(NDS)-0833, 2021). A site's number counts its element's sites in the structure's order.", "The remaining notes are on the crystal's structure and ground state.", "The gap in r²SCAN+rVV10 is typically 20 to 30% too narrow, by our tests."], "caution": "Some of these results are doubtful; see the notes after them.", "structure": {"cell": {"a": 6.644, "b": 7.07, "c": 9.283, "alpha": 88, "beta": 78.1, "gamma": 83.79}, "sites": [["Rb", "2i", 0.2665, 0.7804, 0.5077], ["Rb", "2i", 0.3047, 0.3216, 0.1287], ["Pd", "1a", 0, 0, 0], ["As", "2i", 0.1619, 0.2752, 0.7329], ["S", "2i", 0.1507, 0.8112, 0.1712], ["S", "2i", 0.2305, 0.2671, 0.4972], ["S", "2i", 0.2147, 0.5386, 0.8155], ["S", "2i", 0.3171, 0.0305, 0.8377]], "relaxed_in": "r²SCAN+rVV10", "starting_structure": "a guess, made by putting other elements into another crystal's structure, and relaxing or resizing it with learned potentials"}, "values": {"sites": {"Rb1": {"Vzz_1e21_V_per_m2": 3.81, "asymmetry": 0.44, "isotope": "87Rb", "quadrupole_coupling_size_MHz": 12.3, "highest_NQR_line_MHz": 6.35}, "Rb2": {"Vzz_1e21_V_per_m2": 2.58, "asymmetry": 0.76, "isotope": "87Rb", "quadrupole_coupling_size_MHz": 8.34, "highest_NQR_line_MHz": 4.56}, "Pd": {"Vzz_1e21_V_per_m2": null}, "As": {"Vzz_1e21_V_per_m2": 5.89, "asymmetry": 0.94, "Vzz_axis": "at 87° to its shortest bond (to S)", "isotope": "75As", "quadrupole_coupling_size_MHz": 44.3, "highest_NQR_line_MHz": 25.2}, "S1": {"Vzz_1e21_V_per_m2": -17.6, "asymmetry": 0.97, "isotope": "33S", "quadrupole_coupling_size_MHz": 29.5, "highest_NQR_line_MHz": 16.9}, "S2": {"Vzz_1e21_V_per_m2": 21.2, "asymmetry": 0.13, "isotope": "33S", "quadrupole_coupling_size_MHz": 35.5, "highest_NQR_line_MHz": 17.8}, "S3": {"Vzz_1e21_V_per_m2": 23.0, "asymmetry": 0.21, "isotope": "33S", "quadrupole_coupling_size_MHz": 38.6, "highest_NQR_line_MHz": 19.4}, "S4": {"Vzz_1e21_V_per_m2": -17.3, "asymmetry": 0.92, "isotope": "33S", "quadrupole_coupling_size_MHz": 29.0, "highest_NQR_line_MHz": 16.4}}}, "ground_state": {"method": "r²SCAN+rVV10", "program": "dft", "energy_above_hull_meV_per_atom": 0, "magnetic_order": "none"}, "notes_on_the_results": {"notes": ["In 10²¹ V/m², Vzz comes out as −11.4 (asymmetry 0.05) at Pd. That isn't given as a value, since it's what is left of large parts that cancel, on which our codes have disagreed.", "By Löwdin's projections, As's p orbital along the axis of Vzz holds 0.92 electrons, and the two across it 0.92 each on average. These counts move charge from anions to cations, so they compare only between sites with like neighbours, and to about 0.03 electron. In our tests an imbalance of under 0.2 electron followed the gradient poorly.", "Where the asymmetry is near 1, Vzz's sign and axis say little."]}, "run_times": {"this_property": ["r²SCAN+rVV10 single point with electric field gradients (15 atoms, 96 k-points): 18 s on 16 vCPUs (Intel Xeon).", "r²SCAN+rVV10 single point (15 atoms, 96 k-points): 23 s on 16 vCPUs (Intel Xeon).", "Together these used 11 vCPU-minutes."]}}